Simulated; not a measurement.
{"formula": "Na3La2NpTe6", "space_group": "C2/m", "property": "orbital make-up of the electronic states", "method": {"name": "r²SCAN+rVV10, with Löwdin's projections of the states", "program": "our DFT code", "known_error": "In our tests on 61 crystals, our DFT code and VASP agreed within 0.05 eV on a centre and 1 point on a share nine times in ten, but another choice of orbitals often changes a share by 10 to 60% of itself, and typically moves a centre by 0.1 eV, or by 0.3 for an early metal's d and 0.7 for a metal's p."}, "notes": ["Our DFT code projects the states on free atoms' orbitals, made orthogonal by Löwdin's method, and our own script averages over energy, so counts and shares are approximate.", "A shell's centre is the mean energy of the middle 80% of its filled states, over all its element's atoms, and its marks are the means around their 10% and 90% points. Its count includes its share of the bonds, so a formally empty shell has one too.", "Energies are from the valence-band top, and states are counted down to −12 eV, or −17 for La 5d, Np 6d, Te 5s and Te 5p. A shell may have gaps between its marks, so its centre is a mean and needn't be a level. Weight in a distant band can pull a mark far out, and the centre too.", "In reality the 5f states of Np are much changed by spin–orbit coupling and by correlation, which are left out, so their figures are only a rough guide.", "The shares of the highest filled and the lowest empty state are means over any states that are degenerate with them. Those within 0.3 eV can differ, since a flatter band nearby can outweigh that state.", "The rest of the states lies in shells that aren't named, such as most elements' outer s, or in no orbital, as between the atoms. Most metals' empty p shells aren't projected on, so their neighbours' counts and shares take in part of that weight.", "The d shells of La and Np are wide enough to take in part of the neighbours' states, so their weight in the filled states can be too high.", "The f shell of La is empty in the free atom, so its count is mixed in from other states, and its weight in the filled states depends much on the projection.", "r²SCAN puts the empty f levels of La too low, so their share of the lowest empty states can be too high.", "These states are calculated without spin–orbit coupling, which would split Te 5p.", "The remaining notes are on the crystal's structure and ground state.", "A partly filled 5f shell has several states in r²SCAN, and a calculation can end in one that is up to 0.1 eV per atom above the lowest, with another gap and another ranking of the magnetic orders.", "The ground state's moments on neptunium are the spins alone, without the orbital moments that spin–orbit coupling brings. The real moments on neptunium, and their order, may be quite different, or they may vanish.", "With moments on an open 5f shell, the gap in r²SCAN+rVV10 was typically one to two thirds of HSE06's in our tests, both without spin–orbit coupling, which may narrow them.", "With spin–orbit coupling a gap in r²SCAN+rVV10 is usually too narrow, so it needn't be nearer the real one than the gap without.", "r²SCAN+rVV10 can choose the wrong magnetic order, or give one to a crystal that really has none."], "caution": "The crystal's structure or ground state is in some doubt; see the notes after the results.", "structure": {"cell": {"a": 7.937, "b": 13.767, "c": 7.856, "beta": 109.73}, "sites": [["Na", "2a", 0, 0, 0], ["Na", "4g", 0, 0.3321, 0], ["La", "4h", 0, 0.1666, 0.5], ["Np", "2d", 0, 0.5, 0.5], ["Te", "4i", 0.2533, 0, 0.7442], ["Te", "8j", 0.2454, 0.3355, 0.7446]], "relaxed_in": "r²SCAN+rVV10", "starting_structure": "a calculated one from the Alexandria database"}, "values": {"filled_shells": {"La 5d": {"electrons_per_atom": 1.8, "centre_eV": null, "lower_mark_eV": null, "upper_mark_eV": -1.3}, "La 4f": {"electrons_per_atom": 0.2, "centre_eV": -1.33, "lower_mark_eV": -3.5, "upper_mark_eV": -0.5}, "Np 6d": {"electrons_per_atom": 1.9, "centre_eV": null, "lower_mark_eV": null, "upper_mark_eV": -1.5}, "Np 5f": {"electrons_per_atom": 4.2, "centre_eV": -0.42, "lower_mark_eV": -1.4, "upper_mark_eV": -0.1}, "Te 5s": {"electrons_per_atom": 1.7, "centre_eV": -10.3, "lower_mark_eV": -10.6, "upper_mark_eV": -9.9}, "Te 5p": {"electrons_per_atom": 4.7, "centre_eV": -1.91, "lower_mark_eV": -3.0, "upper_mark_eV": -1.0}}, "shares_within_0.3_eV_of_the_valence_band_top_percent": {"Np 5f": 75, "Te 5p": 19, "La 5d": 3, "La 4f": 1, "the rest": 1}, "shares_within_0.3_eV_of_the_conduction_band_bottom_percent": {"La 5d": 49, "Np 6d": 19, "Np 5f": 13, "Te 5p": 7, "La 4f": 3, "the rest": 8}, "shares_of_the_highest_filled_state_percent": {"Np 5f": 58, "Te 5p": 35, "La 4f": 3, "La 5d": 2, "the rest": 1}, "shares_of_the_lowest_empty_state_percent": {"La 5d": 59, "Np 6d": 24, "Te 5p": 7, "the rest": 9}}, "ground_state": {"method": "r²SCAN+rVV10", "program": "our DFT code", "energy_above_hull_meV_per_atom": 0, "magnetic_order": "antiferromagnetic", "kind_of_order_is_decided_in_this_method": false}, "notes_on_the_results": {"notes": ["Part of La 5d lies far down, among the s bands, which pull its lower mark down to −8.7 eV, and can pull its centre too, which comes out at −2.64 eV, so neither is given as a value.", "Part of Np 6d lies far down, among the s bands, which pull its lower mark down to −10.2 eV, and can pull its centre too, which comes out at −3.00 eV, so neither is given as a value.", "The remaining notes are on the crystal's structure and ground state.", "The magnetic order is undecided, since the lowest states are too close to rank with confidence.", "The gap depends on the order: in r²SCAN+rVV10 and on the same k-points, another state, with a net moment of 4.0 μB per formula unit, has a gap that is 0.17 eV narrower.", "The ground state's band edges weren't searched for again with spin–orbit coupling, so its gap with that may be too wide."]}, "run_times": {"this_property": ["Our DFT code, r²SCAN+rVV10 single point with density of states (24 atoms, 48 k-points, 256-point k-mesh for the density of states, spin-polarised): 24 min on 16 vCPUs (Intel Xeon)."]}}